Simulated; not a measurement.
{"formula": "La2Y", "space_group": "P-3m1", "property": "plasma frequency and Fermi velocity", "method": {"name": "r²SCAN", "program": "The DFT code and BoltzTraP2 26.3.1", "known_error": "In our tests on 28 metals, its plasma frequencies missed the measured ones by 13% in the median and were mostly too high, most of all in the magnets Fe and FeSn, at 1.7 and 2.6 times the measured."}, "notes": ["BoltzTraP2 interpolated the bands from 558 irreducible k-points. The sums over the Fermi surface are at 300 K, without spin–orbit coupling. The plasma frequency is Drude's, unscreened. All electrons are taken to have one mean free path λ, which isn't calculated. Correlations that make electrons heavier are left out.", "These are the figures of the magnetic order that is given, and can change much with that order.", "The remaining notes are on the crystal's structure and ground state.", "r²SCAN can give a metal moments that are too large, or that the real one lacks, and can choose the wrong order."], "values": {"plasma_frequency_eV": 3.29, "rms_fermi_velocity_1e5_m_per_s": 3.59, "resistivity_times_mean_free_path_1e-16_ohm_m2": 17.6, "lowest_plasma_frequency_eV": 3.07, "highest_plasma_frequency_eV": 3.4, "resistivity_times_mean_free_path_along_best_axis_1e-16_ohm_m2": 16.3, "resistivity_times_mean_free_path_along_worst_axis_1e-16_ohm_m2": 20.7, "spin_polarisation_of_current_percent": 1}, "structure": {"cell": {"a": 3.752, "c": 9.085}, "sites": [["La", "2d", "1/3", "2/3", 0.331], ["Y", "1a", 0, 0, 0]], "relaxed_in": "r²SCAN", "starting_structure": "a calculated one from the Alexandria database"}, "ground_state": {"method": "r²SCAN", "program": "dft", "energy_above_hull_meV_per_atom": 19, "magnetic_order": "ferromagnetic"}, "notes_on_the_results": {"notes": ["The plasma frequency is 3.40 eV in the ab plane and 3.07 along c, with a root mean square of 3.29.", "The resistivity times λ is 16.3 × 10⁻¹⁶ Ω m² in the ab plane and 20.7 along c, with a harmonic mean of 17.6.", "The mean plasma frequency is 2.34 eV for the majority spin and 2.31 eV for the minority spin, which add in squares. In these sums the two spins have 0.71 and 0.48 states per eV and atom, with root-mean-square velocities of 3.31 and 3.97 × 10⁵ m/s. With one relaxation time, the current's spin polarisation is 1%, in favour of the majority spin."]}, "run_times": {"this_property": ["r²SCAN single point with band energies (3 atoms, 1,944 k-points, bands at 78 k-points, spin-polarised): 66 s on 4 vCPUs (Intel Xeon).", "r²SCAN single point with band energies, 4 runs (3 atoms, 1,944 k-points, spin-polarised): from 18 s (bands at 202 k-points) to 41 s (bands at 320 k-points) on 16 vCPUs, summing to 1.7 min.", "BoltzTraP2, band interpolation and Boltzmann transport, 3 runs (3 atoms, 8 bands): from 4 s (78 irreducible k-points) to 6 s (558 irreducible k-points) on 4 vCPUs (AMD EPYC), summing to 14 s.", "Together these used 33 vCPU-minutes."]}}